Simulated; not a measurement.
{"formula": "AlO(OH)", "space_group": "Pnma", "property": "Seebeck coefficient against doping and temperature", "of": {"carriers": "electrons"}, "method": {"name": "Boltzmann equation at a constant relaxation time, on r²SCAN's bands with spin–orbit coupling", "program": "The DFT code and BoltzTraP2 26.3.1", "known_error": "In our only tests with gaps over 1 eV in r²SCAN, on three oxides and TiCoSb, whose gaps reach 2.2 eV, it fell short of all 14 measured coefficients, typically by a third. Our checks add no k-points between the lines that a note describes, so a value can occasionally be off by several times what they show, above all where many bands cross near an edge, as in a supercell."}, "notes": ["Each mass is that of one parabolic band with as many electrons and the same conductivity or Seebeck coefficient.", "The values without an axis are for grains of all orientations side by side.", "While one sign of carrier conducts, the coefficient depends on how the relaxation time changes with energy, and not on its length. The second set of values has scattering in proportion to the density of states, which in doped crystals missed measurements by more, nearly always falling short, and sometimes had the wrong sign.", "The highest power factor is sought among the dopings of 10¹⁷ to 10²¹ per cm³ that give the coefficient the carriers' own sign, and leave the Fermi level within 0.5 eV of the gap.", "Doping only moves the Fermi level in the static crystal's bands, which is crude at 10²¹ per cm³. Phonon drag and polarons are left out, and whether the crystal can be so doped or so heated isn't calculated.", "The remaining notes are on the crystal's structure and ground state.", "The gap in r²SCAN is typically 20 to 30% too narrow, by our tests."], "values": {"net_doping_per_cm3": [1e+18, 1e+19, 1e+20, 1e+21], "seebeck_coefficient_microvolt_per_K": {"300 K": [-379, -190, -57, null], "600 K": [-469, -274, -107, null], "900 K": [-522, -326, -146, null]}, "seebeck_coefficient_with_scattering_by_density_of_states_microvolt_per_K": {"300 K": [-334, -151, -36, null], "600 K": [-422, -229, -73, null], "900 K": [-474, -278, -106, null]}, "seebeck_coefficient_by_axis_microvolt_per_K": {"a": {"300 K": [-379, null, -57, null], "600 K": [null, null, -107, null], "900 K": [-522, -326, -146, null]}, "b": {"300 K": [-379, -190, -57, null], "600 K": [-469, -274, -107, null], "900 K": [-522, -326, -146, null]}, "c": {"300 K": [-379, -190, -57, null], "600 K": [-469, -274, -106, null], "900 K": [-522, -326, -146, null]}}, "conductivity_over_relaxation_time_1e18_per_ohm_m_s": {"300 K": [0.068, 0.67, 6.5, null], "600 K": [0.066, 0.66, 6.4, null], "900 K": [0.065, 0.64, 6.3, null]}, "conductivity_over_relaxation_time_by_axis_1e18_per_ohm_m_s": {"a": {"300 K": [0.068, null, 6.5, null], "600 K": [null, null, 6.4, null], "900 K": [0.065, 0.65, 6.3, null]}, "b": {"300 K": [0.068, 0.67, 6.4, null], "600 K": [0.066, 0.66, 6.4, null], "900 K": [0.065, 0.64, 6.3, null]}, "c": {"300 K": [0.068, 0.67, 6.4, null], "600 K": [0.066, 0.66, 6.3, null], "900 K": [0.064, 0.64, 6.2, null]}}, "fermi_level_above_the_conduction_band_bottom_eV": {"300 K": [-0.05, 0.02, 0.18, null], "600 K": [-0.15, -0.02, 0.17, null], "900 K": [-0.28, -0.09, 0.15, null]}, "conductivity_mass_in_electron_masses": {"300 K": [0.42, 0.42, 0.44, null], "600 K": [0.43, 0.43, 0.44, null], "900 K": [0.44, 0.44, 0.45, null]}, "seebeck_mass_in_electron_masses": {"300 K": [0.41, 0.41, 0.42, null], "600 K": [0.41, 0.41, 0.42, null], "900 K": [0.42, 0.42, 0.42, null]}, "highest_power_factor_over_relaxation_time_1e10_W_per_m_K2_s": {"300 K": null, "600 K": 7.4, "900 K": 13}, "doping_at_that_power_factor_per_cm3": {"300 K": null, "600 K": 6e+19, "900 K": 1e+20}, "seebeck_coefficient_at_that_power_factor_microvolt_per_K": {"300 K": null, "600 K": -135, "900 K": -133}, "gap_of_these_bands_eV": 6.58}, "structure": {"cell": {"a": 9.417, "b": 2.843, "c": 4.398}, "sites": [["Al", "4c", 0.1443, 0.25, 0.0466], ["O", "4c", 0.3014, 0.25, 0.7901], ["O", "4c", 0.4462, 0.25, 0.3035], ["H", "4c", 0.4114, 0.25, 0.0899]], "relaxed_in": "r²SCAN", "starting_structure": "a measured one from the Crystallography Open Database"}, "ground_state": {"method": "r²SCAN", "program": "dft", "energy_above_hull_meV_per_atom": 0, "magnetic_order": "none"}, "notes_on_the_results": {"notes": ["The bands have a gap of 6.58 eV, against a gap of 6.58 eV without spin–orbit coupling.", "Within 0.3 eV of their bottom, the conduction bands have minima at Γ (one valley).", "The sums count the calculated bands' states within 1.2 eV of the band edges, with BoltzTraP2's limit on the Fermi function's argument (fd._FD_XMAX) set to 60. For the second set, our script finds the mean squared velocity at each energy in bins of 0.005 meV, on up to eight randomly shifted k-meshes.", "BoltzTraP2 interpolated the bands from 512 k-points that symmetry leaves distinct, and misses further points near the edges by about 1 meV. The crystal's lattice planes lie up to 9.4 Å apart, so each k-point near a band edge was put on a line of 12 across the zone, at right angles to those planes. As a check, the sums were repeated with lines of half as many, and with a Fourier series that is smoother from one line to the next, each time with other random shifts. That changes the given tables of Seebeck coefficients and conductivities by 5% or less, with a coefficient's size taken as at least 86 μV/K and at most 500. Any that it changes by over 5%, or doesn't give, is null, as is an axis's coefficient wherever its conductivity is. So is any mass or power factor that rests on one, or itself changes by over 10%, or whose best doping isn't settled.", "A Seebeck coefficient is also null where the Fermi level would lie over 0.5 eV beyond the gap, which wasn't calculated."]}, "run_times": {"this_property": ["r²SCAN+SOC single point with band energies, 3 runs (16 atoms, 80 k-points): from 6 s (bands at 29 k-points) to 9 s (bands at 87 k-points) on 16 vCPUs (AMD EPYC), summing to 22 s.", "r²SCAN+SOC single point with band energies, 2 runs (16 atoms, 80 k-points, bands at 178 k-points): 1.9 to 2.6 min each on 4 vCPUs (Intel Xeon).", "BoltzTraP2, band interpolation and Boltzmann transport, 3 runs (16 atoms, 10 bands): from 25 s to 36 s (both of those: 512 irreducible k-points) on 4 vCPUs (AMD EPYC), summing to 90 s.", "BoltzTraP2, band interpolation and search for valleys (16 atoms, 10 bands, 162 irreducible k-points): 3 s on 4 vCPUs (AMD EPYC).", "Together these used 30 vCPU-minutes."]}}